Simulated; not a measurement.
{"material": "amorphous SiO₂/largely crystalline HfO₂ with an oxide layer of 50% Al and 50% Y", "family": "dipole layers between amorphous silica and largely crystalline hafnia", "design": {"dopant": "Y", "codopant": "Al", "share": 50}, "added_cations_1e14_per_cm2": {"Al": 3.63, "Y": 3.63}, "method": "Learned potentials made this structure. NEP89 quenched the two films, and PET-MAD relaxed them, and then, with every mass set to 25 u, melted the middle of the stack at 5000 K, held it at 3200 K for 4.5 ps, cooled it to 1400 K in 9 ps and then to 100 K, and relaxed it. r²SCAN at 500 eV (PAW, Γ point, dipole correction) then relaxed it for up to 12 steps, towards 0.12 eV/Å. Atoms tagged 0 stayed where the potentials put them, and those tagged 2 moved as one body. The undoped stacks' and crystalline oxides' values were calculated beforehand in the DFT code, with the same PAW files. A threshold shift is the vacuum step of a blank, which is the same stack with a layer of HfO₂, less this stack's.", "check_against_measurements": "This method missed its check: for six elements, differences between mean shifts were 0.32 V off, where 0.25 was allowed and predicting no change gives 0.44. That supports a large change's direction, and not its size. The other quantities are unchecked. Measured with Al alone, in other stacks: +40 mV for each 10¹⁴/cm² (Suarez-Segovia et al., IEEE Electron Device Letters), and +0.12 V for 0.56 nm of its oxide (Zheng et al., IEEE Transactions on Electron Devices, 2022). Measured with Y alone, in other stacks: −0.14 V for 0.1 nm of its oxide, and −0.22 V for 0.7 nm (Zheng et al., IEEE Transactions on Electron Devices, 2022).", "limits": "There is no silicon channel, gate metal or fixed charge, and the layer was put at the interface by hand. The potentials have no explicit long-range electrostatics. PET-MAD's energies favour large dipoles more than r²SCAN's do, so it probably exaggerates differences between layers. The slab's free faces can set its gap. The melt's height is fixed by an assumed volume for each oxide, which the added thickness mostly repeats.", "note": "This is one small glass. Its step scatters from glass to glass by 0.6 to 1.2 V, depending on the layer, so only the mean of many is a prediction. A state's shares are as the DFT code divides it among the atoms, and another division would give other shares.", "zero_of_the_shifts": "The blank only adds HfO₂ to HfO₂, which should shift nothing, yet its vacuum step lies 0.26 ± 0.05 V from that of the stack with no layer, for an unknown cause. So the zero of these shifts is unsure by about that much, and those from the blank were mostly more negative than the measured ones. This layer's mean shift is negative from the blank and positive from the stack with no layer, so the calculation doesn't show which way it moves a threshold.", "threshold_shift_of_all_cells_V": {"mean": -0.181, "standard_error": 0.07, "cells": 128, "mean_from_the_stack_with_no_layer": 0.084}, "r2SCAN": {"vacuum_step_hafnia_less_silica_eV": -1.783, "slab_gap_eV": 4.369, "highest_filled_state_shares": {"O": 0.94, "Si": 0.01, "Hf": 0.01, "Y": 0.02, "Al": 0.02}, "lowest_empty_state_shares": {"O": 0.4, "Si": 0.0, "Hf": 0.6, "Y": 0.0, "Al": 0.0}, "threshold_shift_V": -0.075, "largest_force_left_eV_per_angstrom": 0.574, "dopants": {"Al": {"effective_coordination_number": 4.39, "oxygen_bond_angstrom": 1.823, "share_of_its_oxygens_on_Si": 0.56, "share_of_its_oxygens_on_Hf": 0.38}, "Y": {"effective_coordination_number": 4.86, "oxygen_bond_angstrom": 2.263, "share_of_its_oxygens_on_Si": 0.6, "share_of_its_oxygens_on_Hf": 0.4}}, "Si_O_Si_bridges": 39, "oxygens_on_one_Si": 18, "O_O_bonds": 0}, "structure_from_the_learned_potentials": {"cell_angstrom": [10.5, 10.5, 29.0], "elements": "O O Si O Si O O O O O Si Si O O O O O O O Si O O Si O O O O O Si O O O O Si O Si O Si O O Si O O O Si O O O Si O Si Si Si Si Si O O O O O O O O O Si Si Si Si O Si O Si Hf O O O Hf Hf O O O O O O Hf Hf O O O O O O O O O O O O O O O Hf Hf O O Hf Hf O O Hf Hf O O O Hf O O Hf Hf Hf O Hf O O O O O Hf O O Hf Hf O Hf O O O O Hf Hf O O Hf Hf Y O Y O Al Y Al Al O O Al O O O O O Y O O O", "tags": "00010011011110000011101100110101000001010110010010111111110011111000000011221221212122212111122122222211211112222122112211212112221121111212111211111111111111111111", "positions_angstrom": [[3.497, 2.172, 6.343], [4.709, 10.22, 8.67], [0.591, 2.062, 8.705], [7.344, 2.541, 9.414], [2.102, 1.363, 6.353], [1.678, 7.81, 5.245], [9.541, 6.303, 10.614], [3.17, 4.017, 12.37], [9.574, 1.588, 8.361], [8.91, 1.037, 10.711], [6.613, 3.933, 9.795], [1.524, 7.236, 14.916], [5.238, 3.747, 10.666], [1.025, 2.388, 5.687], [9.637, 4.157, 6.436], [4.038, 8.484, 5.897], [7.383, 0.137, 8.312], [5.687, 0.768, 6.503], [5.149, 8.138, 10.518], [4.419, 4.84, 11.569], [10.435, 7.534, 14.585], [10.448, 8.305, 8.978], [4.894, 0.892, 9.777], [7.462, 4.822, 10.829], [1.365, 6.654, 7.625], [8.922, 6.267, 8.056], [7.821, 8.241, 9.825], [2.402, 7.951, 9.885], [2.509, 8.99, 6.003], [9.176, 9.798, 15.283], [2.26, 10.498, 5.478], [0.314, 1.516, 12.679], [4.19, 7.248, 8.274], [8.236, 1.189, 9.18], [9.948, 6.637, 5.71], [6.011, 10.142, 7.644], [7.526, 5.428, 6.016], [3.92, 7.336, 9.852], [5.747, 3.474, 6.418], [6.027, 2.788, 15.105], [4.978, 2.168, 6.957], [7.889, 7.596, 15.295], [2.323, 8.57, 15.271], [4.911, 2.234, 8.6], [9.001, 5.64, 6.564], [6.937, 8.593, 12.328], [5.216, 6.1, 6.378], [1.629, 1.094, 7.901], [1.746, 2.496, 15.601], [0.963, 3.523, 8.065], [6.579, 8.916, 10.808], [9.136, 7.302, 9.357], [4.499, 3.039, 15.508], [8.875, 5.102, 11.525], [9.361, 8.218, 15.592], [3.771, 5.872, 10.507], [0.707, 1.231, 15.768], [8.651, 5.534, 13.073], [6.573, 4.87, 8.47], [2.074, 9.091, 7.556], [0.837, 2.064, 10.314], [3.771, 1.157, 10.868], [9.648, 3.633, 11.505], [9.812, 2.503, 18.127], [10.023, 2.038, 11.391], [6.244, 4.941, 6.863], [4.938, 7.596, 6.905], [1.471, 7.997, 8.551], [6.199, 8.6, 7.178], [1.042, 6.544, 6.026], [1.518, 5.007, 5.743], [0.704, 3.779, 6.462], [9.967, 9.053, 19.604], [8.171, 2.64, 20.054], [6.456, 6.527, 21.94], [9.956, 4.004, 21.75], [6.424, 3.778, 19.613], [8.205, 5.412, 22.232], [8.201, 9.291, 23.686], [8.24, 10.333, 20.137], [6.456, 4.003, 21.748], [6.281, 5.237, 18.173], [2.955, 6.527, 21.942], [2.874, 0.333, 18.24], [4.705, 5.413, 22.232], [1.204, 0.164, 22.218], [8.208, 6.852, 23.752], [8.165, 5.148, 19.916], [9.954, 1.284, 21.932], [4.721, 10.288, 16.488], [6.433, 7.741, 17.88], [1.308, 2.63, 19.749], [4.698, 5.151, 20.143], [4.703, 9.292, 23.69], [4.705, 6.852, 23.755], [1.219, 5.158, 20.068], [6.452, 9.255, 21.736], [4.703, 4.038, 23.701], [9.955, 6.53, 21.93], [4.703, 1.596, 23.747], [9.955, 9.258, 21.734], [6.456, 8.002, 23.322], [4.736, 6.518, 18.502], [4.726, 10.382, 19.997], [2.955, 9.253, 21.736], [8.103, 6.225, 18.012], [9.924, 3.855, 19.645], [8.009, 1.157, 16.449], [3.979, 4.522, 15.152], [1.204, 5.412, 22.231], [9.955, 8.0, 23.317], [1.206, 4.038, 23.703], [1.204, 1.596, 23.749], [1.201, 7.956, 19.288], [2.955, 8.001, 23.323], [2.954, 1.279, 21.93], [10.013, 5.33, 18.197], [4.843, 1.089, 18.122], [9.955, 2.746, 23.33], [6.454, 2.745, 23.328], [6.612, 10.383, 18.238], [1.045, 1.298, 18.257], [8.204, 4.038, 23.704], [8.116, 4.714, 16.409], [2.953, 4.003, 21.747], [4.738, 7.868, 19.95], [9.561, 7.754, 17.172], [4.703, 0.163, 22.216], [1.2, 6.851, 23.752], [6.454, 1.28, 21.934], [8.248, 1.242, 18.565], [2.976, 3.845, 19.655], [8.204, 1.596, 23.75], [3.001, 9.234, 19.543], [1.197, 10.369, 20.085], [3.045, 5.337, 18.236], [8.337, 7.815, 19.566], [1.203, 9.291, 23.689], [1.261, 6.301, 18.161], [8.204, 0.166, 22.217], [4.31, 2.639, 17.042], [3.185, 2.083, 14.783], [6.546, 8.932, 19.66], [2.955, 2.745, 23.326], [2.432, 1.937, 12.269], [1.301, 3.73, 14.579], [6.744, 9.432, 16.166], [8.976, 2.738, 14.892], [3.85, 8.78, 16.077], [9.694, 4.783, 14.86], [2.734, 4.774, 13.98], [7.5, 2.949, 16.087], [1.837, 2.9, 17.161], [5.21, 5.588, 12.715], [9.466, 1.074, 15.398], [6.194, 0.07, 10.589], [4.615, 2.624, 19.638], [3.45, 8.03, 17.726], [1.312, 6.198, 16.175], [9.941, 10.45, 18.169], [6.478, 7.003, 13.655], [6.721, 2.552, 17.961], [2.099, 6.343, 13.715], [5.22, 8.1, 15.178]]}, "structure_after_r2SCAN": {"cell_angstrom": [10.5, 10.5, 29.0], "elements": "O O Si O Si O O O O O Si Si O O O O O O O Si O O Si O O O O O Si O O O O Si O Si O Si O O Si O O O Si O O O Si O Si Si Si Si Si O O O O O O O O O Si Si Si Si O Si O Si Hf O O O Hf Hf O O O O O O Hf Hf O O O O O O O O O O O O O O O Hf Hf O O Hf Hf O O Hf Hf O O O Hf O O Hf Hf Hf O Hf O O O O O Hf O O Hf Hf O Hf O O O O Hf Hf O O Hf Hf Y O Y O Al Y Al Al O O Al O O O O O Y O O O", "tags": "00010011011110000011101100110101000001010110010010111111110011111000000011221221212122212111122122222211211112222122112211212112221121111212111211111111111111111111", "positions_angstrom": [[3.497, 2.172, 6.343], [4.709, 10.22, 8.67], [0.591, 2.062, 8.705], [7.388, 2.554, 9.363], [2.102, 1.363, 6.353], [1.678, 7.81, 5.245], [9.681, 6.291, 10.503], [3.244, 4.053, 12.111], [9.574, 1.588, 8.361], [8.857, 1.026, 10.718], [6.693, 3.941, 9.768], [1.725, 7.489, 14.109], [5.342, 3.696, 10.621], [1.025, 2.388, 5.687], [9.637, 4.157, 6.436], [4.038, 8.484, 5.897], [7.383, 0.137, 8.312], [5.687, 0.768, 6.503], [5.176, 8.155, 10.537], [4.518, 4.852, 11.401], [10.626, 7.826, 13.957], [10.448, 8.305, 8.978], [4.928, 0.897, 9.762], [7.557, 4.845, 10.771], [1.365, 6.654, 7.625], [8.922, 6.267, 8.056], [7.84, 8.215, 9.843], [2.417, 7.965, 9.882], [2.509, 8.99, 6.003], [9.421, 10.051, 14.62], [2.26, 10.498, 5.478], [0.078, 1.485, 12.746], [4.19, 7.248, 8.274], [8.236, 1.189, 9.18], [9.948, 6.637, 5.71], [6.011, 10.142, 7.644], [7.526, 5.428, 6.016], [3.943, 7.37, 9.844], [5.747, 3.474, 6.418], [6.109, 3.042, 14.282], [4.978, 2.168, 6.957], [8.356, 7.784, 15.318], [2.604, 8.79, 14.388], [4.911, 2.234, 8.6], [9.001, 5.64, 6.564], [7.036, 8.605, 12.36], [5.216, 6.1, 6.378], [1.629, 1.094, 7.901], [1.932, 2.767, 15.161], [0.963, 3.523, 8.065], [6.611, 8.912, 10.84], [9.158, 7.312, 9.328], [4.643, 3.299, 14.851], [8.995, 5.129, 11.403], [9.813, 8.583, 15.153], [3.848, 5.856, 10.353], [0.896, 1.517, 15.327], [8.823, 5.679, 12.902], [6.573, 4.87, 8.47], [2.074, 9.091, 7.556], [0.807, 1.987, 10.338], [3.798, 1.173, 10.844], [9.712, 3.642, 11.387], [9.925, 2.766, 17.311], [9.955, 2.036, 11.371], [6.244, 4.941, 6.863], [4.938, 7.596, 6.905], [1.471, 7.997, 8.551], [6.199, 8.6, 7.178], [1.042, 6.544, 6.026], [1.518, 5.007, 5.743], [0.704, 3.779, 6.462], [10.119, 9.235, 18.732], [8.247, 2.83, 19.23], [6.538, 6.73, 21.096], [10.038, 4.207, 20.906], [6.468, 3.935, 18.8], [8.288, 5.615, 21.388], [8.284, 9.494, 22.842], [8.307, 10.522, 19.297], [6.538, 4.206, 20.904], [6.264, 5.41, 17.404], [3.038, 6.73, 21.098], [2.987, 0.548, 17.449], [4.787, 5.616, 21.388], [1.286, 0.368, 21.374], [8.291, 7.055, 22.908], [8.248, 5.364, 19.061], [10.037, 1.487, 21.088], [4.872, 10.502, 15.609], [6.427, 7.899, 17.218], [1.332, 2.845, 19.088], [4.739, 5.317, 19.326], [4.785, 9.495, 22.846], [4.788, 7.054, 22.911], [1.187, 5.386, 19.157], [6.535, 9.458, 20.893], [4.786, 4.241, 22.857], [10.038, 6.733, 21.086], [4.785, 1.799, 22.903], [10.038, 9.461, 20.891], [6.538, 8.205, 22.479], [4.755, 6.734, 17.773], [4.888, 10.576, 19.144], [3.038, 9.456, 20.892], [7.984, 6.437, 17.177], [9.982, 4.117, 18.789], [8.114, 1.356, 15.524], [4.054, 4.775, 14.666], [1.286, 5.615, 21.387], [10.038, 8.203, 22.473], [1.288, 4.242, 22.859], [1.287, 1.799, 22.905], [1.405, 8.116, 18.79], [3.038, 8.204, 22.479], [3.037, 1.482, 21.087], [10.036, 5.599, 17.115], [4.934, 1.219, 17.313], [10.038, 2.949, 22.486], [6.537, 2.948, 22.485], [6.753, 10.576, 17.343], [1.128, 1.486, 17.607], [8.286, 4.241, 22.861], [7.892, 5.058, 15.537], [3.036, 4.206, 20.903], [4.773, 8.083, 19.216], [10.551, 8.301, 16.598], [4.786, 0.366, 21.372], [1.283, 7.054, 22.908], [6.537, 1.482, 21.09], [8.354, 1.46, 17.722], [3.019, 4.021, 18.744], [8.287, 1.799, 22.907], [3.092, 9.411, 18.759], [1.291, 10.596, 19.249], [3.06, 5.635, 17.472], [8.494, 8.051, 18.564], [1.286, 9.494, 22.845], [1.292, 6.651, 17.374], [8.287, 0.369, 21.373], [4.515, 2.886, 16.374], [3.3, 2.296, 14.282], [6.642, 9.166, 18.828], [3.037, 2.948, 22.482], [2.438, 2.01, 12.119], [1.409, 3.936, 14.14], [6.955, 9.764, 15.211], [9.188, 3.124, 14.384], [4.044, 8.944, 15.356], [9.956, 5.112, 14.701], [2.748, 5.035, 13.565], [7.581, 3.173, 15.293], [2.089, 3.199, 16.71], [5.371, 5.63, 12.478], [9.726, 1.374, 14.525], [6.215, 0.07, 10.594], [4.7, 2.797, 18.833], [3.479, 8.284, 16.971], [1.611, 6.395, 15.352], [10.011, 10.731, 17.41], [6.723, 6.77, 13.554], [6.91, 2.818, 17.087], [2.22, 6.538, 12.919], [5.46, 8.081, 14.75]]}, "run_times": ["melt and quench of 2 cells with the learned potential PET-MAD, 64 runs (164 atoms): 1,967 to 5,320 s each on 4 vCPUs (AMD EPYC, Intel Xeon).", "r²SCAN relaxation, 128 runs (164 atoms): 101 to 835 s each on 16 vCPUs (AMD EPYC, Intel Xeon).", "HSE06 single point, 4 runs (164 atoms): 487 to 615 s each on 16 vCPUs (AMD EPYC)."]}